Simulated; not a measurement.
{"formula": "Nd4N2Te3", "space_group": "Pnma", "property": "lattice thermal conductivity", "of": {"temperature_K": 300}, "method": {"name": "the phonons' Boltzmann equation with three-phonon, four-phonon and isotope scattering, and wave-like tunnelling between branches, on forces from r²SCAN+rVV10", "program": "Our DFT code, phono3py 4.13 and FourPhonon 1.3, with our own scripts for the force constants", "known_error": "In our test of r²SCAN near 300 K on 44 crystals that are bonded in three dimensions, it lay typically 13% above single crystals' measured values and 50% above polycrystals', and one in ten was off by a factor of 2."}, "notes": ["The crystal is taken as perfectly ordered, and any mixing of its elements on one kind of site, as in a solid solution, would usually lower the conductivity, and greatly if their masses differ widely.", "The conductivity is a mean over directions, for the perfect lattice as it is at 0 K, whether or not that survives to this temperature.", "The force constants were fitted to the forces in 40 randomly displaced supercells, with Born charges found by perturbation theory in our DFT code with r²SCAN.", "The strongest bonds set the cubic forces' share, which says little of a loosely held atom.", "The carriers' medians are weighted by the heat that each mode carries, and that of the free path needn't be the product of the other two. These medians follow whichever modes still carry the heat, so more scattering can raise them.", "Branches are counted from the lowest at each wavevector.", "The phonons' mesh has 175 wavevectors, and a listed mode's share of the heat is that of all its equivalent wavevectors together. The modes nearest Γ also stand for the longer waves that the mesh misses, so their shares, and those of the lowest frequencies, depend on the mesh.", "Tunnelling between branches is in the conductivity, and is left out of the shares of the heat and of the medians.", "The 4f levels of Nd, which scatter phonons and hold heat in a real crystal, are left out.", "An element's sites are numbered in the order in which the structure lists them.", "Wavevectors q are in the reciprocal axes of the conventional cell.", "Our tests of these vibrations against measurement had no crystal with a partly filled 4f shell in the core.", "The values leave out spin–orbit coupling.", "The remaining notes are on the crystal's structure and ground state.", "Nd is calculated as trivalent, with its 4f electrons held in the core, so their moment and levels are left out. Its PAW file is pslibrary's, regenerated with an added f projector that was set by agreement with VASP.", "Without spin–orbit coupling, a narrow gap in r²SCAN+rVV10 of a compound of Sb, Te, Hg or Tl can be too wide as well as too narrow.", "The ground state's values with spin–orbit coupling are our DFT code's without it, plus the changes that VASP finds in r²SCAN, since our DFT code can't add it with our PAW files that hold 4f electrons in the core."], "caution": "The crystal's structure or ground state is in some doubt; see the notes after the results.", "values": {"conductivity_W_per_m_K": 1.2, "conductivity_by_axis_W_per_m_K": {"a": 1.0, "b": 1.6, "c": 1.0}, "isotopically_pure_conductivity_W_per_m_K": 1.2, "conductivity_in_100_nm_grains_W_per_m_K": 0.99, "conductivity_by_axis_within_one_100_nm_grain_W_per_m_K": {"a": 0.79, "b": 1.4, "c": 0.8}, "frequency_below_which_heat_is_carried_in_100_nm_grains_cm-1": {"50%": 42, "90%": 414}, "percent_of_heat_by_the_lowest_three_branches_in_100_nm_grains": 47, "lattice_thermal_diffusivity_mm2_per_s": 0.87, "isochoric_heat_capacity_MJ_per_m3_K": 1.38, "heat_carriers": {"median_free_path_nm": 13, "median_speed_km_per_s": 1.8, "median_lifetime_ps": 7.3, "percent_of_heat_capacity_that_carries_half_the_heat": 1.2}, "frequency_below_which_heat_is_carried_cm-1": {"50%": 35, "90%": 382}, "percent_of_heat_by_frequency_cm-1": {"0 to 50": 65, "50 to 100": 15, "100 to 150": 6, "150 to 200": 3, "200 to 250": 1, "250 to 300": 0, "300 to 350": 0, "350 to 400": 2, "400 to 450": 3, "450 to 500": 2, "over 500": 3}, "percent_of_heat_by_branch": {"1": 14, "2": 20, "3": 22, "4": 2, "5": 2, "6": 2, "7 to 108": 38}, "modes_that_carry_the_most_heat": [{"branch": 3, "at": "q = (0, 0, 1/5)", "equivalent_wavevectors": 2, "frequency_cm-1": 23, "speed_km_per_s": 3.8, "lifetime_ps": 36, "percent_of_heat": 4.5}, {"branch": 3, "at": "q = (1/7, 0, 0)", "equivalent_wavevectors": 2, "frequency_cm-1": 25, "speed_km_per_s": 3.8, "lifetime_ps": 29, "percent_of_heat": 4.0}, {"branch": 2, "at": "q = (1/7, 0, 1/5)", "equivalent_wavevectors": 4, "frequency_cm-1": 19, "speed_km_per_s": 2.1, "lifetime_ps": 36, "percent_of_heat": 2.5}, {"branch": 3, "at": "q = (1/7, 0, 1/5)", "equivalent_wavevectors": 4, "frequency_cm-1": 33, "speed_km_per_s": 3.5, "lifetime_ps": 13, "percent_of_heat": 2.5}, {"branch": 2, "at": "q = (0, 1/5, 1/5)", "equivalent_wavevectors": 4, "frequency_cm-1": 18, "speed_km_per_s": 2.1, "lifetime_ps": 38, "percent_of_heat": 2.5}, {"branch": 2, "at": "q = (1/7, 1/5, 0)", "equivalent_wavevectors": 4, "frequency_cm-1": 20, "speed_km_per_s": 2.3, "lifetime_ps": 25, "percent_of_heat": 2.0}, {"branch": 2, "at": "q = (1/7, 1/5, 1/5)", "equivalent_wavevectors": 8, "frequency_cm-1": 23, "speed_km_per_s": 2.1, "lifetime_ps": 16, "percent_of_heat": 2.0}, {"branch": 1, "at": "q = (1/7, 1/5, 1/5)", "equivalent_wavevectors": 8, "frequency_cm-1": 20, "speed_km_per_s": 1.9, "lifetime_ps": 20, "percent_of_heat": 1.9}], "heat_capacity_weighted_anharmonic_linewidth_percent_of_frequency": 1.8, "cubic_forces_at_classical_thermal_displacements_percent_of_harmonic": 15, "four_phonon_percent_of_heat_carrying_phonons_scattering": 5, "tunnelling_percent_of_conductivity": 17}, "structure": {"cell": {"a": 7.368, "b": 11.729, "c": 11.341}, "sites": [["Nd", "4c", 0.0916, 0.25, 0.1592], ["Nd", "4c", 0.2281, 0.25, 0.5308], ["Nd", "8d", 0.1462, 0.0496, 0.89], ["N", "8d", 0.0532, 0.622, 0.9674], ["Te", "4c", 0.4158, 0.25, 0.775], ["Te", "8d", 0.0657, 0.5792, 0.6357]], "relaxed_in": "r²SCAN+rVV10", "starting_structure": "a calculated one from the Materials Project"}, "ground_state": {"method": "r²SCAN+rVV10", "program": "our DFT code", "energy_above_hull_meV_per_atom": 0, "magnetic_order_without_4f_moments": "none"}, "notes_on_the_results": {"notes": ["The conductivity would be 5% higher without four-phonon scattering, and unchanged in the relaxation-time approximation.", "Our own correction for the longest sound waves, which phono3py's mesh samples poorly, gives 11% of the conductivity.", "The grains' walls are taken to scatter every phonon. The conductivity in grains includes 0.21 W/(m K) of tunnelling, which was calculated again with the walls' scattering added to the modes' widths. The values by axis within one grain include tunnelling.", "Tunnelling isn't calculated again for the mean values without four-phonon scattering and with one isotope of each element, but is held at 0.21 W/(m K).", "By the fitted force constants, the lowest optical mode at Γ is 35 cm⁻¹, moving the atoms mostly along b, with 84% of its kinetic energy on Nd (39% on Nd3 and 34% on Nd2) and 11% on Te (11% on Te2); and the lowest mode of the waves that double the cell, at q = (0, 1/2, 0), is 22 cm⁻¹, moving the atoms mostly along a, with 61% of its kinetic energy on Nd (30% on Nd3 and 17% on Nd2) and 36% on Te (27% on Te2). Under 40 cm⁻¹ the fit can be off by tens of cm⁻¹, and can hide a weak instability. A mode can be low because its atoms are heavy, so these shares needn't show which atom is held most loosely.", "A separate calculation of its harmonic spectrum, by frozen waves, found no imaginary mode at its own wavevectors.", "The remaining notes are on the crystal's structure and ground state.", "Learned potentials relaxed some other structures of this formula and put them higher, and DFT didn't calculate them, so one may still be lower."]}, "run_times": {"this_property": ["Drawing of randomly displaced supercells: 2 s on 4 vCPUs (AMD EPYC).", "Our DFT code, r²SCAN+rVV10 single point, 44 runs: from 22 s (144 atoms, 1 k-point) to 6.6 min (180 atoms, 2×2×2 k-mesh) on 16 vCPUs, summing to 58 min.", "Our DFT code, r²SCAN DFPT permittivity and Born charges with their ground state (36 atoms, 24 k-points, 288-point k-mesh for the field's response in a reduced basis): 16 min on 32 vCPUs (Intel Xeon).", "phono3py and FourPhonon, phonon Boltzmann transport with three-phonon scattering and randomly sampled four-phonon processes, after a fit of force constants to given forces (36 atoms, 175 three-phonon q-points): 5.6 min on 16 vCPUs (AMD EPYC).", "Together these used 26 vCPU-hours."]}}